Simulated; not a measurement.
{"formula": "Tl2PdSe2", "space_group": "Pbam", "property": "surface energy and work function", "of": {"face": "(1 0 0)", "termination": "Se, with Tl at 0.40 Å beneath it as cut"}, "method": {"name": "r²SCAN+rVV10 on a slab", "program": "dft", "known_error": "In our r²SCAN tests, work functions were 0.2 eV too low on average and up to 0.7 (37 faces of 16 crystals), and five elements' mean surface energies within 21% of measurement; compounds' are untested."}, "notes": ["The surface stress is rough: in our test on one face of a metal, it went from 0.8 to 1.9 N/m with the mesh and the thickness.", "The slab is bare and stoichiometric. A learned potential (PET-OMat) chose its cut and starting positions, from which r²SCAN+rVV10 relaxed it. A reconstruction may have been missed, and no other thickness was tried.", "The values leave out spin–orbit coupling."], "caution": "The crystal's structure or ground state is in some doubt; see the notes after the results.", "values": {"surface_energy_J_per_m2": 0.44, "work_function_eV": 4.29, "tensile_surface_stress_averaged_over_directions_N_per_m": 0.7, "outer_atoms_move_out_from_slab_middle_A": {"Se": -0.07}}, "structure": {"cell": {"a": 6.035, "b": 11.373, "c": 3.695}, "sites": [["Tl", "4g", 0.1131, 0.347, 0], ["Pd", "2a", 0, 0, 0], ["Se", "4h", 0.1795, 0.1124, 0.5]], "relaxed_in": "r²SCAN+rVV10", "starting_structure": "a calculated one from the Materials Project", "slab": {"atoms": 30, "thickness_A": 18.1, "surface_cell": {"a": 3.69, "b": 11.37, "gamma": 90.0}}}, "ground_state": {"method": "r²SCAN+rVV10", "program": "dft", "energy_above_hull_meV_per_atom": 0, "magnetic_order": "none"}, "notes_on_the_results": {"notes": ["The cut breaks 9.5 Tl–Se (3.24 Å) and 4.8 Tl–Pd (2.91 Å) bonds per nm², besides 4.8 Tl–Tl (3.74 Å) contacts, for the two new faces together.", "Another cut of this face gives 0.51 J/m².", "The remaining notes are on the crystal's structure and ground state.", "The ground state's bands, in r²SCAN+rVV10, touch or overlap only slightly, and that functional can close a real gap.", "Spin–orbit coupling takes the ground state's density of states at the Fermi level from 0.08 to 0.12 per eV per atom."]}, "run_times": {"this_property": ["The learned potential PET-OMat, first guess at the structure, which DFT may not use (10 atoms): 11 s on 4 vCPUs (AMD EPYC).", "The learned potential PET-OMat, screening and relaxations of candidate slabs, 3 runs (at most 112 atoms): from 18 s (1 face) to 6.4 min (14 faces) on 16 vCPUs (AMD EPYC), summing to 7.7 min.", "r²SCAN+rVV10 relaxation in a fixed cell, 5 runs (cell with vacuum): from 17 s (10 atoms, 60 k-points, 4 steps) to 2.1 min (30 atoms, 40 k-points, 6 steps) on 16 vCPUs, summing to 5.8 min.", "r²SCAN+rVV10 single point, 8 runs: from 11 s (10 atoms, 135 k-points, cell with vacuum) to 48 s (10 atoms, 975 k-points) on 16 vCPUs, summing to 4.2 min.", "r²SCAN+rVV10 single point with band energies (10 atoms, 135 k-points, bands at 26 k-points, cell with vacuum): 26 s on 16 vCPUs (Intel Xeon).", "Together these used 4.9 vCPU-hours.", "These runs were for 5 cuts of its faces together."]}}